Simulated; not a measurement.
{"series": "The Σ75 (7-51)[11-2] symmetric tilt boundary in bcc crystals", "what_changes": "the crystal", "about": "These values are gathered from the members' own records, and the series may have further members that aren't given here. A pair of members is compared in the methods that have both. The methods disagree on it if two put it in opposite orders, each by more than any stated margin, and it's otherwise too close to tell if one is within that margin. Signs are counted likewise. A percentage is null where the mean size is within the margin. Agreement between methods doesn't show that they're right.", "quantities": [{"quantity": "the boundary's energy, in J/m²", "methods_and_checks": ["DFT at 0 K in the DFT code, on the lowest form that a search with potentials found, but for any that was set aside. r²SCAN relaxed it, and PBEsol and RPBE are single points, scaled to their own bulk volumes. The parted faces keep the boundary's repeat, with no larger reconstruction, and may keep part of the boundary. This sort missed its lab check, of clean boundaries in metals. The median of three of our higher-energy boundaries stood for a polycrystal. The energies were measured hot, and ours are at 0 K. Works of separation are unchecked."], "members": [{"member": "Mo", "r²SCAN": 2.057, "PBEsol": 2.014, "RPBE": 1.848}, {"member": "W", "r²SCAN": 2.74, "PBEsol": 2.635, "RPBE": 2.451}], "agreement": {"margin": 0.02, "all methods": {"on_each_member's_sign": {"agree": 2, "disagree": 0}, "on_each_pair's_order": {"agree": 1, "disagree": 0}}, "PBEsol against r²SCAN": {"on_each_member's_sign": {"agree": 2, "disagree": 0}, "on_each_pair's_order": {"agree": 1, "disagree": 0}, "mean_difference": -0.074, "mean_absolute_difference_as_percent_of_the_mean_size": 3.1, "mean_absolute_difference_in_changes_between_members_as_percent_of_their_mean_size": 9.1}, "RPBE against r²SCAN": {"on_each_member's_sign": {"agree": 2, "disagree": 0}, "on_each_pair's_order": {"agree": 1, "disagree": 0}, "mean_difference": -0.249, "mean_absolute_difference_as_percent_of_the_mean_size": 10.4, "mean_absolute_difference_in_changes_between_members_as_percent_of_their_mean_size": 11.7}}}, {"quantity": "the work of separation, in J/m²", "methods_and_checks": ["DFT at 0 K in the DFT code, on the lowest form that a search with potentials found, but for any that was set aside. r²SCAN relaxed it, and PBEsol and RPBE are single points, scaled to their own bulk volumes. The parted faces keep the boundary's repeat, with no larger reconstruction, and may keep part of the boundary. This sort missed its lab check, of clean boundaries in metals. The median of three of our higher-energy boundaries stood for a polycrystal. The energies were measured hot, and ours are at 0 K. Works of separation are unchecked."], "members": [{"member": "Mo", "r²SCAN": 4.47, "PBEsol": 4.73, "RPBE": 3.84}, {"member": "W", "r²SCAN": 4.95, "PBEsol": 5.14, "RPBE": 4.28}], "agreement": {"margin": 0.04, "all methods": {"on_each_member's_sign": {"agree": 2, "disagree": 0}, "on_each_pair's_order": {"agree": 1, "disagree": 0}}, "PBEsol against r²SCAN": {"on_each_member's_sign": {"agree": 2, "disagree": 0}, "on_each_pair's_order": {"agree": 1, "disagree": 0}, "mean_difference": 0.225, "mean_absolute_difference_as_percent_of_the_mean_size": 4.8, "mean_absolute_difference_in_changes_between_members_as_percent_of_their_mean_size": 14.6}, "RPBE against r²SCAN": {"on_each_member's_sign": {"agree": 2, "disagree": 0}, "on_each_pair's_order": {"agree": 1, "disagree": 0}, "mean_difference": -0.65, "mean_absolute_difference_as_percent_of_the_mean_size": 13.8, "mean_absolute_difference_in_changes_between_members_as_percent_of_their_mean_size": 8.3}}}, {"quantity": "the excess volume, in Å³/Å²", "methods_and_checks": ["DFT at 0 K in the DFT code, on the lowest form that a search with potentials found, but for any that was set aside. r²SCAN relaxed it, and PBEsol and RPBE are single points, scaled to their own bulk volumes. The parted faces keep the boundary's repeat, with no larger reconstruction, and may keep part of the boundary. This sort missed its lab check, of clean boundaries in metals. The median of three of our higher-energy boundaries stood for a polycrystal. The energies were measured hot, and ours are at 0 K. Works of separation are unchecked."], "members": [{"member": "Mo", "r²SCAN": 0.2}, {"member": "W", "r²SCAN": 0.26}]}]}